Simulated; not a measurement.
{"formula": "GaAlP2", "space_group": "P-4m2", "property": "Seebeck coefficient against doping and temperature", "of": {"carriers": "electrons"}, "method": {"name": "Boltzmann equation at a constant relaxation time, on HSE06's bands with spin–orbit coupling, as our own script fitted them to its levels and r²SCAN's", "program": "The DFT code and BoltzTraP2 26.3.1"}, "notes": ["BoltzTraP2 interpolated the bands from 381 k-points that symmetry leaves distinct, and misses further points near the edges by about 1 meV.", "Each mass is that of one parabolic band with as many electrons and the same conductivity or Seebeck coefficient.", "The values without an axis are for grains of all orientations side by side.", "While one sign of carrier conducts, the coefficient depends on how the relaxation time changes with energy, and not on its length. The second set of values has scattering in proportion to the density of states, which in doped crystals missed measurements by more, nearly always falling short, and sometimes had the wrong sign.", "Doping only moves the Fermi level in the static crystal's bands, which is crude at 10²¹ per cm³. Phonon drag and polarons are left out, and whether the crystal can be so doped or so heated isn't calculated.", "The remaining notes are on the crystal's structure and ground state.", "The gap in r²SCAN is typically 20 to 30% too narrow, by our tests."], "caution": "Some of these results are doubtful; see the notes after them.", "structure": {"cell": {"a": 3.867, "c": 5.464}, "sites": [["Ga", "1a", 0, 0, 0], ["Al", "1c", 0.5, 0.5, 0.5], ["P", "2g", 0, 0.5, 0.2501]], "relaxed_in": "r²SCAN", "starting_structure": "a calculated one from the Materials Project"}, "values": {"net_doping_per_cm3": [1e+18, 1e+19, 1e+20, 1e+21], "seebeck_coefficient_microvolt_per_K": {"300 K": [-502, -307, -134, -40], "600 K": [-599, -402, -213, -79], "900 K": [-659, -461, -269, -114]}, "seebeck_coefficient_with_scattering_by_density_of_states_microvolt_per_K": {"300 K": [-444, -252, -95, -20], "600 K": [-543, -346, -163, -43], "900 K": [-599, -401, -211, -66]}, "seebeck_coefficient_by_axis_microvolt_per_K": {"a": {"300 K": [-511, -316, -142, -40], "600 K": [-607, -410, -219, -79], "900 K": [-665, -467, -273, -115]}, "c": {"300 K": [-489, -293, -120, -40], "600 K": [-584, -387, -201, -79], "900 K": [-648, -451, -260, -113]}}, "conductivity_over_relaxation_time_1e18_per_ohm_m_s": {"300 K": [0.064, 0.64, 6.3, 60], "600 K": [0.063, 0.63, 6.2, 61], "900 K": [0.062, 0.62, 6.2, 61]}, "conductivity_over_relaxation_time_by_axis_1e18_per_ohm_m_s": {"a": {"300 K": [0.056, 0.56, 5.9, 61], "600 K": [0.059, 0.59, 6.1, 62], "900 K": [0.061, 0.61, 6.1, 62]}, "c": {"300 K": [0.081, 0.8, 7.1, 58], "600 K": [0.07, 0.7, 6.6, 59], "900 K": [0.065, 0.65, 6.3, 59]}}, "fermi_level_above_the_conduction_band_bottom_eV": {"300 K": [-0.08, -0.02, 0.07, 0.31], "600 K": [-0.23, -0.1, 0.03, 0.3], "900 K": [-0.39, -0.21, -0.02, 0.28]}, "conductivity_mass_in_electron_masses": {"300 K": [0.44, 0.44, 0.45, 0.47], "600 K": [0.45, 0.45, 0.45, 0.46], "900 K": [0.45, 0.45, 0.46, 0.46]}, "seebeck_mass_in_electron_masses": {"300 K": [1.1, 1.1, 1.1, 1.3], "600 K": [1.1, 1.1, 1.2, 1.4], "900 K": [1.2, 1.2, 1.2, 1.4]}, "highest_power_factor_over_relaxation_time_1e10_W_per_m_K2_s": {"300 K": 11, "600 K": 38, "900 K": 80}, "doping_at_that_power_factor_per_cm3": {"300 K": 1e+20, "600 K": 1e+21, "900 K": 1e+21}, "seebeck_coefficient_at_that_power_factor_microvolt_per_K": {"300 K": -126, "600 K": -79, "900 K": -114}, "with_a_coefficient_of_at_least_100_microvolt_per_K": {"highest_power_factor_over_relaxation_time_1e10_W_per_m_K2_s": {"600 K": 36}, "doping_at_that_power_factor_per_cm3": {"600 K": 6e+20}, "seebeck_coefficient_at_that_power_factor_microvolt_per_K": {"600 K": -100}}, "gap_of_these_bands_eV": 2.25}, "ground_state": {"method": "r²SCAN", "program": "dft", "energy_above_hull_meV_per_atom": 4, "magnetic_order": "none"}, "notes_on_the_results": {"notes": ["The bands are r²SCAN's, corrected by a fit to HSE06's own levels at 63 k-points. Near the edges the fit misses a point that is left out of it by about 5 meV, on average.", "The bands have a gap of 2.25 eV, against a gap of 1.86 eV in r²SCAN with spin–orbit coupling.", "Within 0.3 eV of their bottom, the conduction bands have minima at M (one valley, shared by 2 bands), at a point near k = (0, 0, 0.08) (2 valleys, 0.04 eV higher) and at M (one valley, 0.14 eV higher). Here k is in the reciprocal axes of the conventional cell. Valleys with a barrier of under 15 meV between them count as one.", "The highest power factor is sought among the dopings of 10¹⁷ to 10²¹ per cm³ that give the coefficient the carriers' own sign, and leave the Fermi level within 0.5 eV of the gap. At 600 and 900 K it is still rising at one of those limits. At 600 K its coefficient is under 100 μV/K in size, so the carriers' own conduction of heat would leave a poor thermoelectric."], "on_the_method": {"known_error": "In our only tests with gaps over 1 eV in r²SCAN, on three oxides and TiCoSb, whose gaps reach 2.2 eV, it fell short of all 14 measured coefficients, typically by a third."}}, "run_times": {"this_property": ["r²SCAN+SOC single point with band energies, 6 runs (4 atoms, 108 k-points): from 5 s (bands at 4 k-points) to 14 s (bands at 60 k-points) on 4 vCPUs (AMD EPYC), summing to 49 s.", "r²SCAN+SOC single point with band energies, 2 runs (4 atoms, 108 k-points): 12 s (bands at 154 k-points) and 12 s (bands at 214 k-points) on 16 vCPUs (AMD EPYC).", "Gaussian-process model of a hybrid's correction to the bands, 3 runs: 2 s each on 4 vCPUs (AMD EPYC), summing to 6 s.", "HSE06+SOC single point with band energies, 2 runs (4 atoms, 64 k-points, light settings): 42 s (bands at 20 k-points) and 47 s (bands at 28 k-points) on 16 vCPUs (AMD EPYC).", "BoltzTraP2, band interpolation and Boltzmann transport (4 atoms, 16 bands, 381 irreducible k-points): 38 s on 4 vCPUs (AMD EPYC).", "BoltzTraP2, band interpolation and search for valleys (4 atoms, 16 bands, 381 irreducible k-points): 39 s on 4 vCPUs (AMD EPYC).", "Together these used 39 vCPU-minutes."]}}